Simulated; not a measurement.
{"formula": "Sr2Ir2Ga3", "space_group": "C2/m", "property": "optical response and colour of a metal", "method": {"name": "r²SCAN", "program": "dft", "known_error": "In our tests on 21 metals, its reflectance near 633 nm missed the measured one by 4 percentage points in the median, but by 19 to 28 in copper, TiN and AuAl₂, and in an earlier test by 38 in VN."}, "notes": ["The spectrum is that of independent particles, without local fields or spin–orbit coupling. The free electrons' damping isn't calculated, but taken as 0.1 eV. The transitions between bands are smeared by 0.1 eV, and their lifetimes, which would smooth peaks and dips, are left out.", "A reflectance is a flat surface's at normal incidence, and the colour is that of its mirror reflection in daylight. They and ε are means over polarisations. The film is free-standing and has that mean ε, and the sunlight is AM1.5G. The sphere is far smaller than the wavelength, and a value for a range is a mean over photon energy. The dip is the lowest clear local minimum from 390 to 750 nm, and its place is only rough.", "The lowest plasmon is taken as the first energy at which ε₁ rises through zero with an ε₂ under 2, or under 5 if that zero is sharp. The strongest peak of energy loss can lie far higher. Over 8 eV ε₁ often grazes zero, so the plasmon can be many eV wide, and another zero could have counted. Its energy hasn't been tested against measurement."], "structure": {"cell": {"a": 11.177, "b": 4.041, "c": 7.576, "beta": 119.01}, "sites": [["Sr", "4i", 0.3593, 0, 0.237], ["Ir", "4i", 0.3767, 0, 0.7936], ["Ga", "2a", 0, 0, 0], ["Ga", "4i", 0.1568, 0, 0.4408]], "relaxed_in": "r²SCAN", "starting_structure": "a calculated one from the Alexandria database"}, "values": {"unscreened_plasma_energy_of_free_electrons_eV": 3.23, "least_unscreened_plasma_energy_over_polarisations_eV": 2.45, "polarisation_of_plasmon_and_onset": "in the direction in which the crystal conducts best", "lowest_plasmon_eV": 13.34, "interband_onset_eV": null, "reflectance_percent": {"450 nm": 38, "550 nm": 45, "633 nm": 52, "650 nm": 53}, "permittivity_at_633_nm": {"ε1": -3.9, "ε2": 13}, "dip_in_reflectance": {"wavelength_nm": 450, "reflectance_percent": 38}, "interband_ε2": {"0.5 eV": 60, "0.75 eV": 38, "1 eV": 31, "1.25 eV": 26, "1.5 eV": 21, "2 eV": 12, "3 eV": 9.7, "5 eV": 5.7}, "plasmonic_quality_−ε1/ε2_at_633_nm": 0.3, "colour_CIELAB": {"L*": 73, "a*": 2, "b*": 8, "C*": 9}, "sunlight_absorbed_by_an_opaque_piece_percent": 47, "daylight_through_a_10_nm_film_percent": 40, "width_of_hyperbolic_range_eV": 0.0, "absorption_of_a_small_sphere_in_water_um2_per_um3": {"400 to 700 nm": 20, "700 to 1350 nm": 6.6}, "mean_interband_ε2_from_800_to_2500_nm": 33}, "ground_state": {"method": "r²SCAN", "program": "dft", "energy_above_hull_meV_per_atom": 24, "magnetic_order": "none"}, "notes_on_the_results": {"notes": ["The free electrons' plasma energy is 3.23 eV (4.0 along b, 3.0 at 50° from c and 2.4 at 21° from a). The plasmon is given for light polarised in the direction in which the crystal conducts best. With the transitions between bands, the lowest plasmon lies at 13.34 eV, where that polarisation's ε₁ rises through zero and ε₂, with the free electrons' part, is 0.79.", "Up to 8 eV, the mean ε₂ of the transitions between bands has a local peak of 11 at 3.5 eV. For light polarised in the direction in which the crystal conducts best, the ε₂ of the transitions between bands is already over 1 at 0.3 eV, the lowest energy that is looked at, so no onset is given. A clear window, in which it stays under 1 just above the plasmon, is looked for only where the plasmon lies under 5 eV.", "At 633 nm, by axis, ε is −11 + 14i along b, −2.5 + 15i at 43° from a and 2.2 + 9.5i at 14° from c. Depending on the polarisation, the reflectance runs from 36 to 68%, a contrast of 32 points.", "The absorption of a small sphere of it in water has no strong, clear peak between 0.5 and 5 eV, but rises to 72 μm² per μm³ by 5 eV. The sphere's plasmon needs ε₁ near −3.5 and a small ε₂.", "From 0.65 eV to 8 eV, the highest that is looked at, ε₁ is negative for one polarisation and positive for another. But to count as hyperbolic it has to be larger in size than ε₂ in both, and no such range is 0.05 eV wide. Within that stretch it comes nearest at 0.92 eV, where ε is −26 + 49i along b and 16 + 29i nearly perpendicular to the bc plane."]}, "run_times": {"this_property": ["r²SCAN single point with independent-particle optics (7 atoms, 450 k-points, 111 bands, k·p interpolation between the k-points): 1.8 min on 4 vCPUs (AMD EPYC)."]}}